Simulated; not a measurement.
{"formula": "BaMo2O5(SeO3)2", "space_group": "Cmc2_1", "property": "lattice thermal conductivity", "of": {"temperature_K": 300}, "method": {"name": "the phonons' Boltzmann equation with three-phonon, four-phonon and isotope scattering, and wave-like tunnelling between branches, on forces from r²SCAN", "program": "The DFT code, and phono3py 4.13, with our own scripts for the force constants, the four-phonon rates and the isotopes' scattering", "known_error": "In our test of r²SCAN near 300 K on 44 crystals that are bonded in three dimensions, it lay typically 13% above single crystals' measured values and 50% above polycrystals', and one in ten was off by a factor of 2. Our first tests had four-phonon rates from the quartic constants alone. With this record's method, on r²SCAN's or r²SCAN+rVV10's forces from the DFT code, 68 crystals' conductivities near 300 K lay a median of 12% above their measured values, and missed them by a factor of 1.3 on average. Most of those have no molecular ion."}, "notes": ["The crystal is taken as perfectly ordered, and any mixing of its elements on one kind of site, as in a solid solution, would usually lower the conductivity, and greatly if their masses differ widely.", "The conductivity is a mean over directions, for the perfect lattice as it is at 0 K, whether or not that survives to this temperature.", "The force constants were fitted to the forces in 70 randomly displaced supercells, with Born charges found by perturbation theory with r²SCAN.", "The strongest bonds set the cubic forces' share, which says little of a loosely held atom.", "The carriers' medians are weighted by the heat that each mode carries, and that of the free path needn't be the product of the other two. These medians follow whichever modes still carry the heat, so more scattering can raise them.", "Branches are counted from the lowest at each wavevector.", "The phonons' mesh has 150 wavevectors, and a listed mode's share of the heat is that of all its equivalent wavevectors together. The modes nearest Γ also stand for the longer waves that the mesh misses, so their shares, and those of the lowest frequencies, depend on the mesh.", "Tunnelling between branches is in the conductivity, and is left out of the shares of the heat and of the medians.", "An element's sites are numbered in the order in which the structure lists them.", "Wavevectors q are in the reciprocal axes of the conventional cell.", "The remaining notes are on the crystal's structure and ground state.", "The gap in r²SCAN is typically 20 to 30% too narrow, by our tests."], "values": {"conductivity_W_per_m_K": 1.2, "conductivity_by_axis_W_per_m_K": {"a": 1.4, "b": 1.0, "c": 1.1}, "isotopically_pure_conductivity_W_per_m_K": 1.2, "conductivity_in_100_nm_grains_W_per_m_K": 1.1, "conductivity_by_axis_within_one_100_nm_grain_W_per_m_K": {"a": 1.3, "b": 0.91, "c": 0.97}, "frequency_below_which_heat_is_carried_in_100_nm_grains_cm-1": {"50%": 50, "90%": 310}, "percent_of_heat_by_the_lowest_three_branches_in_100_nm_grains": 46, "lattice_thermal_diffusivity_mm2_per_s": 0.58, "isochoric_heat_capacity_MJ_per_m3_K": 2.0, "heat_carriers": {"median_free_path_nm": null, "median_speed_km_per_s": 2.0, "median_lifetime_ps": null, "percent_of_heat_capacity_that_carries_half_the_heat": null}, "frequency_below_which_heat_is_carried_cm-1": {"50%": 40, "90%": 280}, "percent_of_heat_by_frequency_cm-1": {"0 to 100": 77, "100 to 200": 8, "200 to 300": 6, "300 to 400": 3, "400 to 500": 1, "500 to 600": 1, "over 600": 5}, "percent_of_heat_by_branch": {"1": 19, "2": 22, "3": 10, "4": 8, "5": 5, "6": 3, "7 to 96": 33}, "modes_that_carry_the_most_heat": [{"branch": 4, "at": "q = (1/3, 0, 0)", "equivalent_wavevectors": 2, "frequency_cm-1": 40, "speed_km_per_s": 5.5, "lifetime_ps": null, "percent_of_heat": null}, {"branch": 3, "at": "q = (0, 0, 1/5)", "equivalent_wavevectors": 2, "frequency_cm-1": 32, "speed_km_per_s": 3.3, "lifetime_ps": null, "percent_of_heat": null}, {"branch": 2, "at": "q = (1/3, 1/5, 1/5)", "equivalent_wavevectors": 8, "frequency_cm-1": 31, "speed_km_per_s": 2.0, "lifetime_ps": null, "percent_of_heat": null}, {"branch": 1, "at": "q = (0, 1/5, 0)", "equivalent_wavevectors": 2, "frequency_cm-1": 19, "speed_km_per_s": 2.2, "lifetime_ps": null, "percent_of_heat": null}, {"branch": 5, "at": "q = (1/3, 0, 1/5)", "equivalent_wavevectors": 4, "frequency_cm-1": 52, "speed_km_per_s": 3.9, "lifetime_ps": null, "percent_of_heat": null}, {"branch": 1, "at": "q = (0, 0, 1/5)", "equivalent_wavevectors": 2, "frequency_cm-1": 18, "speed_km_per_s": 2.2, "lifetime_ps": null, "percent_of_heat": null}, {"branch": 2, "at": "q = (1/3, 0, 0)", "equivalent_wavevectors": 2, "frequency_cm-1": 20, "speed_km_per_s": 2.8, "lifetime_ps": null, "percent_of_heat": null}, {"branch": 2, "at": "q = (0, 1/5, 0)", "equivalent_wavevectors": 2, "frequency_cm-1": 22, "speed_km_per_s": 2.6, "lifetime_ps": null, "percent_of_heat": null}], "heat_capacity_weighted_anharmonic_linewidth_percent_of_frequency": 4.0, "cubic_forces_at_classical_thermal_displacements_percent_of_harmonic": 15, "four_phonon_percent_of_heat_carrying_phonons_scattering": 13, "tunnelling_percent_of_conductivity": 38}, "structure": {"cell": {"a": 15.847, "b": 7.99, "c": 7.847}, "sites": [["Ba", "4a", 0, 0.2281, 0], ["Mo", "8b", 0.1082, 0.2661, 0.4886], ["Se", "8b", 0.2087, 0.0849, 0.1384], ["O", "4a", 0, 0.184, 0.4106], ["O", "8b", 0.0897, 0.2422, 0.7026], ["O", "8b", 0.0915, 0.4757, 0.4582], ["O", "8b", 0.1409, 0.2263, 0.2258], ["O", "8b", 0.1424, 0.0066, 0.9886], ["O", "8b", 0.2354, 0.2784, 0.5095]], "relaxed_in": "r²SCAN", "starting_structure": "a calculated one from the Materials Project"}, "ground_state": {"method": "r²SCAN", "program": "dft", "energy_above_hull_meV_per_atom": 0, "magnetic_order": "none"}, "notes_on_the_results": {"notes": ["The isotopes' scattering is by Tamura's formula, with each atom's density of modes from our own sum over 10,416 wavevectors, in place of phono3py's widths.", "The four-phonon rates are our own sum of the golden rule. Beside the quartic constants, their amplitude has the cubic ones in second order, which cancel much of the quartic term where stiff bonds swing.", "Resonances, which the three-phonon rates already count, are subtracted from the four-phonon ones, and a rate that then falls below zero is set to zero.", "The mean conductivity may not be converged, since in the relaxation-time approximation it changes by 14% between a coarser mesh of phonons and this one.", "The conductivity along a may not be converged, since the mesh of phonons has no more wavevectors along a than the coarser one that checks it.", "The value along c is rough, since in the relaxation-time approximation it changes by 22% between a coarser mesh of phonons and this one.", "In a piezoelectric crystal single modes' lifetimes are sensitive to the dynamical quadrupoles, which are left out. So the listed modes have no lifetimes or shares of the heat, and only the speed is given for the carriers.", "The conductivity would be 11% higher without four-phonon scattering, and unchanged in the relaxation-time approximation.", "Our own correction for the longest sound waves, which phono3py's mesh samples poorly, gives 11% of the conductivity.", "The grains' walls are taken to scatter every phonon. The conductivity in grains includes 0.45 W/(m K) of tunnelling, which was calculated again with the walls' scattering added to the modes' widths. The values by axis within one grain include tunnelling.", "Tunnelling isn't calculated again for the mean values without four-phonon scattering and with one isotope of each element, but is held at 0.45 W/(m K).", "By the fitted force constants, the lowest optical mode at Γ is 32 cm⁻¹, with 83% of its kinetic energy on O (30% on O2 and 20% on O3) and 14% on Se; and the lowest mode of the waves that double the cell, at q = (1/2, 1/2, 1/2), is 35 cm⁻¹, with 37% of its kinetic energy on O, 30% on Mo, 21% on Ba and 12% on Se. Under 40 cm⁻¹ the fit can be off by tens of cm⁻¹, and can hide a weak instability. A mode can be low because its atoms are heavy, so these shares needn't show which atom is held most loosely.", "A separate calculation of its harmonic spectrum, by frozen waves, found no imaginary mode at its own wavevectors."]}, "run_times": {"this_property": ["Drawing of randomly displaced supercells: 4 s on 4 vCPUs (AMD EPYC).", "r²SCAN single point, 74 runs: from 9 s (96 atoms, 2 k-points) to 58 s (160 atoms, 6 k-points) on 16 vCPUs (AMD EPYC), summing to 29 min.", "r²SCAN DFPT permittivity and Born charges with their ground state (32 atoms, 36 k-points, further k-points of its own for the field's response): 37 s on 16 vCPUs (AMD EPYC).", "phono3py and our own script, phonon Boltzmann transport with three-phonon scattering and randomly sampled four-phonon processes, after a fit of force constants to given forces (32 atoms, 150 three-phonon q-points): 15 min on 16 vCPUs (AMD EPYC).", "Together these used 12 vCPU-hours."]}}